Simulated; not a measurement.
{"property": "how strain changes a hop's barrier", "host": "rock-salt ZrN", "formula": "ZrN", "defect": "Pd on a site of Zr paired with a vacancy of Zr", "symbol": "Pd_Zr–v_Zr", "method": "Plane-wave PAW DFT, in a supercell of 128 sites with 4×4×4 k-points, Methfessel–Paxton smearing of 0.2 eV and the defect's own symmetry, at 0 K and without vibrations, dispersion or spin–orbit coupling. The starts are the lowest form and the highest saddle of the lowest path for long-range travel that a search with elastic bands had found in r²SCAN, without strain and with an older build. That path keeps the vacancy within 4.6 Å of the guest. PBEsol relaxed the atoms to 0.005 eV/Å without strain, and to 0.01 at each strain of the series. The saddle, to twice those forces, came from a minimum-mode search on 2×2×2 k-points that tested its curvature and order once but not its ends, and was mostly followed by relaxations across that mode and our own Newton steps along it. r²SCAN and RPBE each moved the atoms again, without strain. Each method has its own lattice and elastic constants, and its cutoff's middle is 510 eV in PBEsol, 570 eV in r²SCAN and 510 eV in RPBE. Each relaxed cell was searched for lower electronic states of that symmetry. A strained one starts from the unstrained structure and magnetic order, so another form may come lower under strain. Dipoles come from the stress less the perfect supercell's, averaged over the defect's own symmetry.", "known_error": "This kind missed its check against measurements. The main methods missed five measured migration volumes, all small and four of them in metals, by 93% of their mean size on average, and one in its sign. PBEsol came within 15% on average of ten activation volumes of diffusion in Cu, Ag, Au and Al, but those are mostly the vacancy's formation. Five interstitials' anisotropies at rest in bcc metals came within 4% on average, though four were measured only as one range. No compound or saddle's anisotropy was checked. The k-mesh suits the barrier and the migration volume, in which its error mostly cancels, but is coarse for each state's own relaxation volume and dipole. ", "definitions": "Strain and stress are positive in tension. The conventional cell's a lies along x and its b in the plane of x and y, and tensors are listed as xx, yy, zz, yz, xz and xy. The elastic dipole is minus the formation energy's slope in the strain, with the atoms' chemical potentials fixed. The relaxation volume is that energy's slope in the pressure, where 1 Å³ is 6.24 meV/GPa. It's the crystal's change of volume at a fixed number of sites. An atom's listed neighbours are only its nearest, and may leave out bonds that are over about a tenth longer. So these volumes and the series leave out the new site that a vacancy's atom may take elsewhere, which its formation volume and enthalpy would include. The barrier is the saddle's energy over the lowest form's, which needn't lie beside it, and leaves out the defect's formation. The migration dipole is the saddle's less the mean over the lowest form's orientations, and a positive migration volume means that pressure raises the barrier. Under biaxial strain the crystal is a film on the named plane with a free face, and under uniaxial stress a bar along the named direction with free sides, both by linear elasticity. Planes or directions that are alike in PBEsol are listed apart where another method tells them apart. They may be alike only by chance. Otherwise that method's state has less symmetry, or a slight distortion was averaged away in PBEsol, and then which of them is singled out is arbitrary. Slopes are for the printed orientation under each equivalent plane or direction. The series takes at each sign the one that lowers the energy most, as if the defect could turn, and does so for the form and the saddle separately, so it gives the easiest copy of this hop, which needn't be enough for long-range travel. The barrier's slopes hold only while a strain splits the lowest form's orientations by less than kT.", "notes": ["Another form lay within 0.15 eV of the lowest, and could fall below it under strain."], "host_crystal": {"space_group": "Fm-3m", "a_b_c_Å": {"PBEsol": [4.552, 4.552, 4.552], "r²SCAN": [4.586, 4.586, 4.586], "RPBE": [4.619, 4.619, 4.619]}, "volume_per_atom_Å3": {"PBEsol": 11.79, "r²SCAN": 12.06, "RPBE": 12.32}, "bulk_modulus_GPa": {"PBEsol": 269, "r²SCAN": 262, "RPBE": 237}, "elastic_constants_in_PBEsol_GPa": {"C11": 582, "C12": 112, "C44": 124}}, "lowest_form": {"structure_in_PBEsol": {"point_group_within_0.04_Å": "mm2", "in_words": "One Pd has 2 N at 2.05 Å, and lies 0.83 Å from a site of Zr, which in the perfect crystal has 6 neighbours at a mean 2.28 Å. A site of Zr, which in the perfect crystal has 6 neighbours at a mean 2.28 Å, is empty, with 6 N at 2.37 to 2.45 Å from its middle.", "nearest_atoms_Å": ["Pd -0.85 -0.85 0.00", "N 1.06 -1.59 0.00", "N -1.59 1.06 0.00", "N 0.86 0.86 2.37", "N 3.21 0.85 0.00", "N 0.86 0.86 -2.37", "N 0.85 3.21 0.00"]}, "Bader_charges_and_volumes_in_PBEsol": "Pd +0.11 e and 16.8 Å³; the perfect host's N -1.87 e and 12.0 Å³; the perfect host's Zr +1.87 e and 11.6 Å³", "elastic_dipole_eV": {"PBEsol": [2.3, 2.3, -3.1, 0.0, 0.0, 0.0], "r²SCAN": [2.8, 2.8, -2.4, 0.0, 0.0, -0.6], "RPBE": [3.1, 3.1, -1.3, 0.0, 0.0, -0.3]}, "relaxation_volume_Å3": {"PBEsol": 0.3, "r²SCAN": 0.7, "RPBE": 1.1}}, "saddle": {"structure_in_PBEsol": {"point_group_within_0.04_Å": "1", "in_words": "One Pd has 2 N at 2.10 to 2.13 Å and 1 N at 2.31 Å, and lies 0.61 Å from a site of Zr, which in the perfect crystal has 6 neighbours at a mean 2.28 Å. One Zr lies between the sites, with 3 N at 1.98 to 2.11 Å. A site of Zr, which in the perfect crystal has 6 neighbours at a mean 2.28 Å, is empty, with 6 N at 2.20 to 2.52 Å from its middle. A site of Zr, which in the perfect crystal has 6 neighbours at a mean 2.28 Å, is empty, with 6 N at 2.27 to 2.52 Å from its middle. The host's other largest moves are N by 0.42 Å.", "nearest_atoms_Å": ["Pd -0.87 -1.87 -1.19", "Zr 0.00 0.22 0.49", "N -0.92 1.10 -1.01", "N 1.67 0.81 1.58", "N -0.69 -3.92 -0.75", "N -0.64 -1.47 1.59", "N -0.70 -1.40 -3.25", "N 1.56 -1.37 -0.62", "N -0.69 3.10 1.46", "N -2.99 0.83 1.46", "N -3.10 -1.41 -0.78", "N -0.69 0.82 3.80", "N 1.56 0.83 -3.14", "N 1.56 3.17 -0.80", "N 3.92 0.83 -0.79"]}, "Bader_charges_and_volumes_in_PBEsol": "Pd -0.03 e and 15.3 Å³; Zr +2.07 e and 12.7 Å³", "elastic_dipole_eV": {"PBEsol": [4.2, 8.8, 8.8, -4.8, 8.7, -1.3], "r²SCAN": [4.8, 9.1, 8.7, -5.4, 8.4, -1.6], "RPBE": [5.8, 9.8, 8.9, -4.6, 7.9, -1.5]}, "relaxation_volume_Å3": {"PBEsol": 4.3, "r²SCAN": 4.6, "RPBE": 5.5}}, "hop": {"largest_moves_between_its_ends": "Zr by (0.9, -0.8, -1.2) Å and Pd by (-1.0, -1.0, -0.4) Å", "barrier_eV": {"PBEsol": 2.89, "r²SCAN": 2.84, "RPBE": 2.64}, "migration_dipole_eV": {"PBEsol": [3.7, 8.4, 8.3, -4.8, 8.7, -1.3], "r²SCAN": [3.7, 8.0, 7.6, -5.4, 8.4, -1.6], "RPBE": [4.2, 8.1, 7.3, -4.6, 7.9, -1.5]}, "migration_volume_Å3": {"PBEsol": 4.0, "r²SCAN": 3.9, "RPBE": 4.4}, "slopes_of_the_barrier": {"meV_per_%_of_biaxial_strain": {"(0 0 1)": {"PBEsol": -89, "r²SCAN": -85, "RPBE": -91}, "(0 1 0)": {"PBEsol": -88, "r²SCAN": -79, "RPBE": -79}, "(1 0 0)": {"PBEsol": -152, "r²SCAN": -140, "RPBE": -136}}, "meV_per_%_of_strain_under_uniaxial_stress": {"[1 0 0]": {"PBEsol": -10, "r²SCAN": -10, "RPBE": -14}, "[0 1 0]": {"PBEsol": -64, "r²SCAN": -60, "RPBE": -61}, "[0 0 1]": {"PBEsol": -63, "r²SCAN": -55, "RPBE": -51}}}, "classical_rates_with_an_assumed_prefactor_of_1e13_per_s": {"at_400_°C": {"log10_of_hops_per_s": {"PBEsol": -8.6, "r²SCAN": -8.2, "RPBE": -6.8}, "factor_at_1_GPa_of_pressure": {"PBEsol": 0.65, "r²SCAN": 0.65, "RPBE": 0.62}, "range_of_the_methods_in_decades": 1.8}}}, "agreement_of_the_methods": "Each of the defect's volumes and slopes has 3 methods. Of the 9 that aren't close to zero, they agree on every sign, and their range is a median 11% of the largest size.", "series_in_PBEsol": {"hydrostatic_pressure": {"volume_change_%": [-1.5, 0.0, 1.5], "pressure_GPa": [4.17, 0.0, -3.89], "lowest_form": {"mean_distance_from_Pd_to_its_2_nearest_N_Å": [2.047, 2.047, 2.046], "mean_distance_from_an_empty_site_of_Zr_to_its_neighbours_Å": [2.371, 2.392, 2.414]}, "saddle": {"mean_distance_from_Pd_to_its_3_nearest_N_Å": [2.17, 2.181, 2.191], "mean_distance_from_an_empty_site_of_Zr_to_its_neighbours_less_any_that_has_left_its_site_Å": [2.335, 2.351, 2.367]}, "barrier_eV": [2.99, 2.887, 2.787]}, "biaxial_strain_on_(0 0 1)_unless_another_is_named": {"strain_%": [-2.0, -1.0, 0.0, 1.0, 2.0], "stress_GPa": [-14.84, -6.95, 0.0, 6.1, 11.43], "volume_change_per_unit_strain": 1.61, "lowest_form": {"plane": ["(0 1 0)", "(0 1 0)", null, "(0 0 1)", "(0 0 1)"], "mean_distance_from_Pd_to_its_2_nearest_N_Å": [2.065, 2.056, 2.047, 2.063, 2.084], "mean_distance_from_an_empty_site_of_Zr_to_its_neighbours_Å": [2.349, 2.37, 2.392, 2.415, 2.437]}, "saddle": {"plane": ["(0 1 0)", "(0 1 0)", null, "(1 0 0)", "(1 0 0)"], "mean_distance_from_Pd_to_its_3_nearest_N_Å": [2.163, 2.172, 2.181, 2.204, 2.229], "mean_distance_from_an_empty_site_of_Zr_to_its_neighbours_less_any_that_has_left_its_site_Å": [2.314, 2.333, 2.351, 2.368, 2.385]}, "barrier_eV": [3.101, 2.997, 2.887, 2.767, 2.611]}, "uniaxial_stress_along_[1 0 0]_unless_another_is_named": {"strain_%": [-1.0, 0.0, 1.0], "stress_GPa": [-5.77, 0.0, 5.15], "volume_change_per_unit_strain": 0.68, "lowest_form": {"direction": ["[0 0 1]", null, "[1 0 0]"], "mean_distance_from_Pd_to_its_2_nearest_N_Å": [2.061, 2.047, 2.054], "mean_distance_from_an_empty_site_of_Zr_to_its_neighbours_Å": [2.383, 2.392, 2.402]}, "saddle": {"direction": ["[1 0 0]", null, "[0 1 0]"], "mean_distance_from_Pd_to_its_3_nearest_N_Å": [2.182, 2.181, 2.189], "mean_distance_from_an_empty_site_of_Zr_to_its_neighbours_less_any_that_has_left_its_site_Å": [2.343, 2.351, 2.358]}, "barrier_eV": [2.927, 2.887, 2.837]}}, "run_times": ["PBEsol relaxation and search for lower states of the perfect supercell, in the DFT code (128 atoms): 78 s on 32 vCPUs (AMD EPYC).", "PBEsol relaxation and search for lower states, in the DFT code (127 atoms): 421 s on 32 vCPUs (AMD EPYC).", "PBEsol relaxations and searches for lower states under strain of the perfect supercell, in the DFT code, 7 runs (128 atoms): 150 to 630 s each on 32 vCPUs (AMD EPYC, Intel Xeon).", "PBEsol relaxations and searches for lower states under strain, in the DFT code, 3 runs (127 atoms): 656 to 8,495 s each on 32 vCPUs (AMD EPYC, Intel Xeon).", "PBEsol saddle search, in the DFT code (127 atoms): 724 s on 32 vCPUs (Intel Xeon).", "PBEsol saddle search and search for lower states, in the DFT code (127 atoms): 808 s on 32 vCPUs (AMD EPYC).", "PBEsol saddle searches and searches for lower states under strain, in the DFT code, in which at least one calculation stopped for want of memory, 3 runs (127 atoms): 611 to 1,922 s each on 32 vCPUs (AMD EPYC, Intel Xeon).", "PBEsol saddle searches and searches for lower states under strain, in the DFT code, 3 runs (127 atoms): 1,782 to 2,338 s each on 32 vCPUs (AMD EPYC).", "r²SCAN relaxation and search for lower states of the perfect supercell, in the DFT code (128 atoms): 92 s on 32 vCPUs (AMD EPYC).", "r²SCAN relaxation and search for lower states, in the DFT code (127 atoms): 807 s on 32 vCPUs (Intel Xeon).", "r²SCAN saddle search and search for lower states, in the DFT code, in which at least one calculation stopped for want of memory (127 atoms): 4,125 s on 32 vCPUs (Intel Xeon).", "r²SCAN saddle search and search for lower states, in the DFT code (127 atoms): 1,471 s on 32 vCPUs (AMD EPYC).", "RPBE relaxation and search for lower states of the perfect supercell, in the DFT code (128 atoms): 78 s on 32 vCPUs (Intel Xeon).", "RPBE relaxation and search for lower states, in the DFT code (127 atoms): 612 s on 32 vCPUs (AMD EPYC 9755).", "RPBE saddle search and search for lower states, in the DFT code (127 atoms): 3,261 s on 32 vCPUs (Intel Xeon)."]}